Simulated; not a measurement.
{"formula": "YAlO3", "space_group": "Pnma", "property": "the elastic constants, and the bulk, shear and Young's moduli", "method": {"name": "small strains, starting from the crystal as relaxed in PBE", "program": "our DFT code", "run_in": "PBE", "as_run": ["Our DFT code strained the relaxed crystal, in PBE."], "in_general": "The cell is strained slightly along each independent direction, its atoms are relaxed, and the elastic constants are read from the stresses, in the ground state's own method and magnetic order. The moduli are Hill's means for a dense polycrystal at 0 K. They say how a perfect crystal gives at first, and nothing of when it yields or breaks. Our DFT code, VASP or ABINIT gives the forces and stresses, and our own scripts fit the constants to them. Outside our DFT code they also relax the atoms, and they correct VASP's stress for its cutoff."}, "notes": ["Our DFT code strained the relaxed crystal, in PBE."], "structure": {"cell": {"a": 5.385, "b": 7.44, "c": 5.213}, "sites": [["Y", "4c", 0.0558, 0.25, 0.4866], ["Al", "4a", 0, 0, 0], ["O", "4c", 0.4758, 0.25, 0.5881], ["O", "8d", 0.2049, 0.5464, 0.7049]], "relaxed_in": "PBE", "starting_structure": "a calculated one from the Materials Project"}, "values": {"bulk_modulus_in_GPa": 190, "shear_modulus_in_GPa": 112, "Young's_modulus_in_GPa": 280}, "notes_on_the_results": {"notes": ["Elastic constants in GPa (atoms relaxed under strains of about 1%, x along a and y in the plane of a and b): C₁₁ = 293, C₁₂ = 128, C₁₃ = 118, C₂₂ = 314, C₂₃ = 131, C₃₃ = 351, C₄₄ = 130, C₅₅ = 93.5, C₆₆ = 153.", "A polycrystal, by Hill's mean: bulk modulus 190 GPa, shear modulus 112 GPa, Young's modulus 280 GPa, Poisson's ratio 0.25."]}, "run_times": {"this_calculation": ["Our DFT code, PBE relaxation in a fixed cell for the elastic constants, 7 runs (20 atoms, 96 k-points): from 5 s to 9 s (both of those: 4 steps) on 16 vCPUs, summing to 47 s."]}}